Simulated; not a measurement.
{"formula": "Al2O3", "space_group": "Cmcm", "property": "band gap", "method": {"name": "HSE06, without phonons or spin–orbit coupling, but for the values that name the coupling", "program": "dft"}, "structure": {"cell": {"a": 2.648, "b": 8.848, "c": 6.977}, "sites": [["Al", "4a", 0, 0, 0], ["Al", "4c", 0, 0.2456, 0.25], ["O", "4c", 0, 0.893, 0.25], ["O", "8f", 0, 0.3656, 0.5782]], "relaxed_in": "r²SCAN", "starting_structure": "a calculated one from the Open Quantum Materials Database"}, "values": {"band_gap_eV": 6.49, "gap_type": "direct", "valence_top_at": "Γ", "conduction_bottom_at": "Γ", "least_direct_gap_eV": 6.49, "band_gap_with_spin_orbit_eV": 6.49}, "measured": ["Measured on Al2O3 (sapphire, R-3c): band gap 9.0 eV.", "Measured on Al2O3 (R-3c): band gap 8.8 eV.", "Measured on Al2O3 (α, R-3c): band gap 8.8 eV (direct).", "Measured on Al2O3 (α (sapphire), R-3c): band gap 8.8 eV.", "Measured on Al2O3 (phase not stated): band gap 8.8 eV.", "Measured on Al2O3 (α, R-3c): band gap 8.8 eV (300 K)."], "ground_state": {"method": "r²SCAN", "program": "dft", "energy_above_hull_meV_per_atom": 294, "band_gap_eV": 5.58, "magnetic_order": "none"}, "notes_on_the_results": {"notes": ["Spin–orbit coupling doesn't change the gap in r²SCAN on this structure, and so is taken not to change HSE06's.", "The remaining notes are on the crystal's structure and ground state.", "The crystal lies 294 meV per atom above another structure of this formula, a measured one (COD 2300448) in space group R-3c."], "on_the_method": {"known_error": "In our tests on 19 crystals other than halides to which it gave over 6 eV, HSE06 missed the measured gap, mostly an edge of absorption, by 0.65 eV on average, and was usually too narrow."}}, "run_times": {"this_property": ["HSE06 single point (10 atoms, 96 k-points): 5 s on 16 vCPUs (AMD EPYC).", "r²SCAN+SOC single point with band energies (10 atoms, 120 k-points, with a search for the band edges over many further k-points): 6 s on 16 vCPUs (AMD EPYC).", "Together these used 2.9 vCPU-minutes.", "Of these, the runs added for a study of the band edges with spin–orbit coupling (methods run: r²SCAN+SOC) used 96 vCPU-seconds.", "A calculation may also rest on runs that weren't added for it."]}}